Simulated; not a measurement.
{"formula": "Sr2Cu3O4Br2", "space_group": "I4/mmm", "property": "lattice thermal conductivity", "of": {"temperature_K": 300}, "method": {"name": "the phonons' Boltzmann equation with three-phonon, four-phonon and isotope scattering but none by spins, and wave-like tunnelling between branches, on forces from r²SCAN", "program": "The DFT code, phono3py 4.13 and FourPhonon 1.3, with our own scripts for the force constants", "known_error": "In our test of r²SCAN near 300 K on 44 crystals that are bonded in three dimensions, it lay typically 13% above single crystals' measured values and 50% above polycrystals', and one in ten was off by a factor of 2. None of those was a metal or a magnet, or held hydrogen."}, "notes": ["The conductivity is a mean over directions, for the perfect lattice as it is at 0 K, whether or not that survives to this temperature.", "The force constants were fitted to the forces in 80 randomly displaced supercells, without the long-range forces of Born charges, for which the crystal's gap in r²SCAN is too narrow.", "The strongest bonds set the cubic forces' share, which says little of a loosely held atom.", "The carriers' medians are weighted by the heat that each mode carries, and that of the free path needn't be the product of the other two. These medians follow whichever modes still carry the heat, so more scattering can raise them.", "The carriers' speed along a direction is only its part that way, and the figures that name no direction are of the mean.", "Branches are counted from the lowest at each wavevector.", "The phonons' mesh has 810 wavevectors, and a listed mode's share of the heat is that of all its equivalent wavevectors together. The modes nearest Γ also stand for the longer waves that the mesh misses, so their shares, and those of the lowest frequencies, depend on the mesh.", "Tunnelling between branches is in the conductivity, and is left out of the shares of the heat and of the medians.", "An element's sites are numbered in the order in which the structure lists them.", "The heat capacity and the diffusivity too are the vibrations' alone.", "Wavevectors q are in the reciprocal axes of the conventional cell.", "The remaining notes are on the crystal's structure and ground state.", "r²SCAN can choose the wrong magnetic order, or give one to a crystal that really has none."], "caution": "The crystal's structure or ground state is in some doubt; see the notes after the results.", "values": {"conductivity_W_per_m_K": 3.6, "conductivity_by_axis_W_per_m_K": {"a": 4.7, "b": 4.7, "c": 1.4}, "isotopically_pure_conductivity_W_per_m_K": 3.6, "conductivity_in_100_nm_grains_W_per_m_K": 2.9, "conductivity_by_axis_within_one_100_nm_grain_W_per_m_K": {"a": 3.9, "b": 3.9, "c": 0.88}, "frequency_below_which_heat_is_carried_in_100_nm_grains_cm-1": {"50%": 85, "90%": 287}, "percent_of_heat_by_the_lowest_three_branches_in_100_nm_grains": 44, "lattice_thermal_diffusivity_mm2_per_s": 1.8, "isochoric_heat_capacity_MJ_per_m3_K": 1.97, "heat_carriers": {"median_free_path_nm": 9.8, "median_speed_km_per_s": 2.1, "median_lifetime_ps": 5.1, "percent_of_heat_capacity_that_carries_half_the_heat": 4.0}, "heat_carriers_along_the_best_direction": {"median_speed_km_per_s": 1.9, "median_lifetime_ps": 4.7, "percent_of_heat_capacity_that_carries_half_the_heat": 3.1}, "heat_carriers_along_the_worst_direction": {"median_speed_km_per_s": 1.7, "median_lifetime_ps": 23, "percent_of_heat_capacity_that_carries_half_the_heat": 0.15}, "frequency_below_which_heat_is_carried_cm-1": {"50%": 66, "90%": 278}, "percent_of_heat_by_frequency_cm-1": {"0 to 50": 38, "50 to 100": 25, "100 to 150": 12, "150 to 200": 5, "200 to 250": 6, "250 to 300": 7, "300 to 350": 1, "350 to 400": 1, "over 400": 5}, "percent_of_heat_by_branch": {"1": 18, "2": 18, "3": 18, "4": 2, "5": 2, "6": 2, "7 to 33": 40}, "modes_that_carry_the_most_heat": [{"branch": 3, "at": "q = (1/9, 0, 1/5)", "equivalent_wavevectors": 8, "frequency_cm-1": 42, "speed_km_per_s": 4.9, "lifetime_ps": 12, "percent_of_heat": 3.0}, {"branch": 3, "at": "q = (1/9, 0, 0)", "equivalent_wavevectors": 4, "frequency_cm-1": 40, "speed_km_per_s": 5.1, "lifetime_ps": 15, "percent_of_heat": 2.4}, {"branch": 2, "at": "q = (1/9, 0, 1/5)", "equivalent_wavevectors": 8, "frequency_cm-1": 23, "speed_km_per_s": 2.9, "lifetime_ps": 26, "percent_of_heat": 2.2}, {"branch": 3, "at": "q = (0, 0, 1/5)", "equivalent_wavevectors": 2, "frequency_cm-1": 15, "speed_km_per_s": 3.1, "lifetime_ps": 99, "percent_of_heat": 1.9}, {"branch": 1, "at": "q = (1/9, 0, 1/5)", "equivalent_wavevectors": 8, "frequency_cm-1": 18, "speed_km_per_s": 2.1, "lifetime_ps": 42, "percent_of_heat": 1.9}, {"branch": 1, "at": "q = (1/9, 0, 0)", "equivalent_wavevectors": 4, "frequency_cm-1": 13, "speed_km_per_s": 1.9, "lifetime_ps": 74, "percent_of_heat": 1.8}, {"branch": 2, "at": "q = (1/9, 1/9, 1/5)", "equivalent_wavevectors": 8, "frequency_cm-1": 33, "speed_km_per_s": 2.8, "lifetime_ps": 24, "percent_of_heat": 1.8}, {"branch": 2, "at": "q = (1/9, 0, 0)", "equivalent_wavevectors": 4, "frequency_cm-1": 21, "speed_km_per_s": 3.1, "lifetime_ps": 28, "percent_of_heat": 1.7}], "heat_capacity_weighted_anharmonic_linewidth_percent_of_frequency": 2.8, "cubic_forces_at_classical_thermal_displacements_percent_of_harmonic": 20, "four_phonon_percent_of_heat_carrying_phonons_scattering": 10, "tunnelling_percent_of_conductivity": 7}, "structure": {"cell": {"a": 5.47, "c": 13.479}, "sites": [["Sr", "4e", 0, 0, 0.3705], ["Cu", "2a", 0, 0, 0], ["Cu", "4c", 0, 0.5, 0], ["O", "8h", 0.251, 0.251, 0], ["Br", "4d", 0, 0.5, 0.25]], "relaxed_in": "r²SCAN", "starting_structure": "a measured one from the Crystallography Open Database"}, "ground_state": {"method": "r²SCAN", "program": "dft", "energy_above_hull_meV_per_atom": 10, "magnetic_order": "ferrimagnetic", "kind_of_order_is_decided_in_this_method": false}, "notes_on_the_results": {"notes": ["The forces are those of the ferrimagnetic state that was calculated, at 0 K. Its spins then have less symmetry than the crystal, so the fit averages the force constants over their domains, and misses the harmonic forces by 3.7%. Heat that the spins carry is left out, and so is their scattering of phonons. That scattering would lower the lattice's part, above all where the spins are disordered. In our test at 300 K, MnF₂, MnO and MnTe, and NiO and Fe₂O₃ with a U, came out at 0.7 to 1.4 times their measured conductivities, but Cr₂O₃ at 3.4 times.", "The conductivity would be 12% higher without four-phonon scattering, and unchanged in the relaxation-time approximation.", "Our own correction for the longest sound waves, which phono3py's mesh samples poorly, gives 8% of the conductivity.", "The grains' walls are taken to scatter every phonon. The conductivity in grains includes 0.26 W/(m K) of tunnelling, which was calculated again with the walls' scattering added to the modes' widths. The values by axis within one grain include tunnelling.", "Tunnelling isn't calculated again for the mean values without four-phonon scattering and with one isotope of each element, but is held at 0.26 W/(m K).", "By the fitted force constants, the lowest optical mode at Γ is 80 cm⁻¹, moving the atoms mostly along c, with 100% of its kinetic energy on Br; and the lowest mode of the waves that double the cell, at the zone-boundary point q = (0, 0, 1), is 36 cm⁻¹, moving the atoms mostly perpendicular to c, with 48% of its kinetic energy on Cu (32% on Cu2 and 17% on Cu1), 29% on Sr and 16% on O. Under 40 cm⁻¹ the fit can be off by tens of cm⁻¹, and can hide a weak instability. A mode can be low because its atoms are heavy, so these shares needn't show which atom is held most loosely.", "A separate calculation of its harmonic spectrum, by frozen waves, found no imaginary mode at its own wavevectors.", "The remaining notes are on the crystal's structure and ground state.", "The magnetic order is undecided, since the lowest states are too close to rank with confidence.", "Without a U, the gap in r²SCAN of a compound with moments on an open d shell can be several times too narrow."]}, "run_times": {"this_property": ["Drawing of randomly displaced supercells: 1 s on 4 vCPUs (AMD EPYC).", "r²SCAN single point, 84 runs (spin-polarised): from 27 s (33 atoms, 32 k-points) to 4.2 min (55 atoms, 60 k-points) on 16 vCPUs (AMD EPYC), summing to 86 min.", "phono3py and FourPhonon, phonon Boltzmann transport with three-phonon scattering and randomly sampled four-phonon processes, after a fit of force constants to given forces (11 atoms, 810 three-phonon q-points): 2.3 min on 16 vCPUs (AMD EPYC).", "Together these used 24 vCPU-hours."]}}